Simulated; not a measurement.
{"molecule": "B(NMe3)", "what": "How (trimethylamine)boron ionises, takes up an electron and breaks into ions, in the gas", "formula": "C3H9BN", "ligands": {"NMe3": "trimethylamine"}, "about": "Each species is calculated as one molecule in vacuum, in its lowest form found. Molecules are chosen to fill series, and some have never been made.", "series": ["The ions of M(NMe3), in the gas", "The ions of BL (L neutral), in the gas", "The ions of BHₙ(NMe3), in the gas", "The ions of BMeₙ(NMe3), in the gas", "The ions of BClₙ(NMe3), in the gas", "Ions by the loss of NMe3 from M(NMe3), in the gas", "Ions by the loss of L from BL (L neutral), in the gas", "Ions by the loss of NMe3 from BHₙ(NMe3), in the gas", "Ions by the loss of NMe3 from BMeₙ(NMe3), in the gas", "Ions by the loss of NMe3 from BClₙ(NMe3), in the gas"], "method": {"program": "PySCF 2.15.1, with density fitting. Our own code converges most of its orbitals, by direct minimisation, moves the atoms, and does some of its sums in a faster order.", "structures": "Relaxed in ωB97X-D3(BJ) and def2-TZVP (def2-SVP on C and H past 12 atoms), with core potentials beyond Kr, and with diffuse s and p functions for an anion. Differences of its forces gave the harmonic vibrations. Hirshfeld's charges and spins rest on spherical, spin-restricted Hartree–Fock atoms in their ground configurations, with fractional fillings.", "search": "A neutral's shapes, conformers and spins were searched with the learned potential OrbMol-v2, and then with DFT. Each ion was relaxed in its likely spins, first in def2-SVP, from the neutral's structure, from forms that the potential proposed and, with up to 8 atoms, from stretched and bent ones. It's the lowest form that any start reached, even if its bonds changed. Other isomers weren't searched for, and may lie lower.", "energies": "Differences of single points on those structures, with all electrons and scalar relativity (X2C), in x2c-TZVPPall with diffuse s, p and d functions (on H, x2c-TZVPall with a diffuse s). Each electronic state is the lowest found in ωB97X-D3(BJ), and the other methods start from it. Open shells are unrestricted, and so is a singlet where that was found to lower it. The main method is ωB97M-V, whose VV10 term is added after convergence, and B2GP-PLYP is a double hybrid. Each species has the spin that is lowest in ωB97M-V, unless all three other functionals put another lower. PBE0, and r²SCAN more so, tend to spread a hole or an extra electron too widely, which makes such ions too stable. An anion counts only if it holds its electron, in ωB97M-V and at its own structure, since the energy of one that doesn't depends on the basis.", "CCSD(T)": "On BHandHLYP's determinant of the same state, in x2c-QZVPPall with diffuse s to f functions (on H, x2c-TZVPPall with diffuse s and p). The empty orbitals are cut to the natural ones with fillings over about 10⁻⁴, and MP2 adds the rest. The valence is correlated, with the outer core of groups 1 to 12 and the filled d shell of groups 13 and 14. It isn't extrapolated to a complete basis.", "shared_terms": "Every method's value includes the same spin–orbit shift, from two-component X2C with Boettger's screening, in a split-valence basis, with 30% exact and 70% non-collinear Slater exchange, whose spin part is scaled where a transition metal's spin would otherwise change. In tests that scaling itself lowered a state by up to 0.14 eV (2% of an ionisation energy), and which states had it isn't recorded. The shift can also miss much of a degenerate level's lowering, which matters most in small radicals of heavy metals. Adiabatic values and thresholds are for 0 K, with the same unscaled zero-point energies. Vertical ones have none. An affinity is positive where the anion lies below the neutral.", "neutrals_whose_search_was_refined_in_PBE0-D3(BJ)_in_dft": ["NMe3"]}, "checks_against_measurements": ["On 58 measured vertical ionisation energies of main-group molecules (all closed-shell, and mostly halides, hydrides and organics), ωB97M-V is off by a mean of 0.14 eV (1.3%), which passes the limit of 3% that was set beforehand, as do its trends. It had no case like this one, so this counts as unchecked.", "On 34 measured adiabatic ionisation energies of main-group molecules (mostly small hydrides, halides and alkyls, and none of Ga, In, Sn or Zn), ωB97M-V is off by a mean of 0.16 eV (1.6%), which passes the limit of 3% that was set beforehand, as do its trends. It had no case like this one, so this counts as unchecked.", "On 16 measured thresholds of dissociative ionisation (of halomethanes, three hydrides and three carbonyls), ωB97M-V is off by a mean of 0.25 eV (2.1%), which passes the limit of 3% that was set beforehand, as do its trends. It had no case like this one, so this counts as unchecked.", "Vertical affinities and the other thresholds have no check of their own."], "check_of_the_search": "120 of these molecules, of up to 25 atoms, were drawn at random and calculated again from other starts, with twice the search. Of 63 main-group ones, 59 kept their ionisation energies and adiabatic affinity within 0.05 eV (about 0.5% of an ionisation energy), and in 1 a value changed by over 0.2 eV or only one search found the ion. Of 57 with a transition metal, 54 kept their ionisation energies and adiabatic affinity within 0.05 eV (about 0.5% of an ionisation energy), and in none a value changed by over 0.2 eV or only one search found the ion.", "check_in_a_second_code": "Psi4 1.11 repeated ωB97M-V's single points for 56 small molecules drawn at random, from its own first guess and with no search for the electronic state. Of 99 adiabatic ionisation energies and affinities, 88 agree within 0.02 eV (about 0.2% of an ionisation energy, or 1% of an affinity), and 9 differ by over 0.1 eV. In 8 of those Psi4's total energies are the higher, as they would be if it stopped in a higher state. The median difference is 0.3 meV. ", "ionisation": {"vertical_ionisation_energy": {"eV": {"ωB97M-V": 5.25, "PBE0-D3(BJ)": 5.54, "r²SCAN-D4": 5.65, "B2GP-PLYP-D3(BJ)": 5.36, "CCSD(T)": 5.29}, "agreement": "They agree on its sign, and span 0.40 eV (8% of ωB97M-V's).", "of_which_eV": {"spin–orbit": 0.0}}, "adiabatic_ionisation_energy": {"eV": {"ωB97M-V": 5.05, "PBE0-D3(BJ)": 5.34, "r²SCAN-D4": 5.45, "B2GP-PLYP-D3(BJ)": 5.16, "CCSD(T)": 5.12}, "agreement": "They agree on its sign, and span 0.40 eV (8% of ωB97M-V's).", "of_which_eV": {"zero-point": 0.01, "spin–orbit": 0.0}}, "the_ion's_relaxation_from_the_neutral's_structure_in_ωB97M-V_eV": -0.21, "the_orbital_that_is_emptied_in_ωB97M-V": {"percent_on": {"B 2p": 90, "beyond the free atoms' filled and partly filled shells": 5}, "rms_radius_Å": 1.6, "without_that_electron_it_is_a": "singlet"}}, "attachment": {"notes": ["At the neutral's structure, B(NMe3)⁻ isn't bound in these calculations, so no vertical affinity is given.", "The lowest form found of B(NMe3)⁻ doesn't hold its electron in ωB97M-V.", "With its dipole of 6.2 D in ωB97M-V, the neutral probably does hold an electron at its own structure, in a diffuse orbital, by up to a few tenths of an eV."]}, "breaking": {"a_threshold_is": "The least energy that an electron has to bring, for two parts at rest in their lowest forms. An ion can appear later than that, since no barrier or rate of breaking is calculated, and attachment happens only at the molecule's resonances, which aren't calculated either. A negative threshold means that the step gives out energy. To break a bond into neutrals or an ion pair, an electron usually has to excite the molecule first, which can take several eV more than the energy given. Only the breaks that are listed were calculated, and another, such as one within a ligand or the loss of H2 or HX, may need less.", "breaks": [{"parts": [{"species": "B", "name": "boron atom", "spins": {"B": "doublet", "B⁺": "singlet", "B⁻": "triplet"}, "in_ωB97M-V_eV": {"adiabatic ionisation energy": 8.25, "adiabatic electron affinity": 0.32}}, {"species": "NMe3", "name": "trimethylamine", "spins": {"NMe3": "singlet", "NMe3⁺": "doublet"}, "in_ωB97M-V_eV": {"adiabatic ionisation energy": 7.72}, "notes": ["No form of NMe3⁻ was found that holds its electron and lies less than 1 eV above NMe3, in ωB97X-D3(BJ) and without zero-point energy."]}], "thresholds": [{"bond dissociation energy at 0 K": "B(NMe3) → B + NMe3", "eV": {"ωB97M-V": 0.9, "PBE0-D3(BJ)": 1.08, "r²SCAN-D4": 1.11, "B2GP-PLYP-D3(BJ)": 0.91, "CCSD(T)": 0.91}, "agreement": "They agree on its sign, and span 0.21 eV (23% of ωB97M-V's).", "of_which_eV": {"zero-point": -0.08, "spin–orbit": 0.0}}, {"dissociative ionisation": "e⁻ + B(NMe3) → B⁺ + NMe3 + 2 e⁻", "eV": {"ωB97M-V": 9.15, "PBE0-D3(BJ)": 9.73, "r²SCAN-D4": 9.87, "B2GP-PLYP-D3(BJ)": 9.37, "CCSD(T)": 9.14}, "agreement": "They agree on its sign, and span 0.73 eV (8% of ωB97M-V's).", "of_which_eV": {"zero-point": -0.08, "spin–orbit": 0.0}, "dissociation_energy_of_B(NMe3)⁺_into_these_in_ωB97M-V_eV": 4.1}, {"dissociative ionisation": "e⁻ + B(NMe3) → B + NMe3⁺ + 2 e⁻", "eV": {"ωB97M-V": 8.63, "PBE0-D3(BJ)": 8.64, "r²SCAN-D4": 8.57, "B2GP-PLYP-D3(BJ)": 8.61, "CCSD(T)": 8.73}, "agreement": "They agree on its sign, and span 0.16 eV (2% of ωB97M-V's).", "of_which_eV": {"zero-point": -0.12, "spin–orbit": 0.0}, "dissociation_energy_of_B(NMe3)⁺_into_these_in_ωB97M-V_eV": 3.58}, {"dissociative attachment": "e⁻ + B(NMe3) → B⁻ + NMe3", "eV": {"ωB97M-V": 0.58, "PBE0-D3(BJ)": 0.62, "r²SCAN-D4": 0.53, "B2GP-PLYP-D3(BJ)": 0.68, "CCSD(T)": 0.66}, "agreement": "They agree on its sign, and span 0.15 eV (26% of ωB97M-V's).", "of_which_eV": {"zero-point": -0.08, "spin–orbit": 0.0}}, {"ion pair": "e⁻ + B(NMe3) → B⁻ + NMe3⁺ + e⁻", "eV": {"ωB97M-V": 8.31, "PBE0-D3(BJ)": 8.18, "r²SCAN-D4": 8.0, "B2GP-PLYP-D3(BJ)": 8.39, "CCSD(T)": 8.48}, "agreement": "They agree on its sign, and span 0.48 eV (6% of ωB97M-V's).", "of_which_eV": {"zero-point": -0.12, "spin–orbit": 0.0}}]}], "notes": ["In ωB97M-V the lowest dissociative ionisation here is e⁻ + B(NMe3) → B + NMe3⁺ + 2 e⁻, at 8.63 eV. It's the lowest in the other methods too."]}, "structures": [{"species": "B(NMe3)", "spin": "doublet", "⟨S²⟩_in_ωB97M-V": 0.75, "spins_relaxed": ["doublet", "quartet"], "starts_relaxed": {"by the learned potential": 66, "by DFT": 2}, "in_ωB97X-D3(BJ)": {"parts": [{"part": "B", "count": 1, "Hirshfeld_charge_e": -0.35, "Hirshfeld_spin": 0.8}, {"part": "NMe3", "count": 1, "distances_Å": {"B–N": 1.686}, "Hirshfeld_charge_e": 0.35, "Hirshfeld_spin": 0.2}], "zero_point_energy_eV": 3.373, "atoms_Å": "B 0.000 0.000 0.000; C 0.733 -1.931 -1.593; N -0.412 -1.062 -1.244; C -0.884 -0.323 -2.436; C -1.510 -1.858 -0.655; H 1.056 -2.466 -0.692; H 0.452 -2.642 -2.389; H 1.563 -1.300 -1.940; H -1.179 -1.024 -3.235; H -1.732 0.309 -2.144; H -0.074 0.326 -2.793; H -1.877 -2.596 -1.385; H -1.135 -2.367 0.243; H -2.322 -1.177 -0.366"}}, {"species": "B(NMe3)⁺", "spin": "singlet", "spins_relaxed": ["singlet", "triplet"], "starts_relaxed": {"by the learned potential": 14, "by DFT": 3}, "in_ωB97X-D3(BJ)": {"parts": [{"part": "B", "count": 1, "Hirshfeld_charge_e": 0.21}, {"part": "NMe3", "count": 1, "distances_Å": {"B–N": 1.526}, "Hirshfeld_charge_e": 0.79}], "zero_point_energy_eV": 3.384, "atoms_Å": "B 0.000 0.000 0.000; C 1.952 -1.370 0.529; N 0.625 -0.895 1.066; C -0.321 -2.045 1.301; C 0.799 -0.058 2.308; H 2.413 -2.015 1.290; H 1.786 -1.937 -0.396; H 2.594 -0.502 0.330; H 0.121 -2.696 2.067; H -1.287 -1.654 1.648; H -0.455 -2.601 0.364; H -0.183 0.304 2.641; H 1.458 0.791 2.084; H 1.251 -0.692 3.083"}}], "run_times": ["search over shapes, conformers and spins, with the learned potential OrbMol-v2 (14 atoms): 57 s on 4 vCPUs (AMD EPYC).", "ωB97X-D3(BJ) relaxations of a neutral species, with its vibrations, and its single points in four functionals and with spin–orbit coupling, and its ions at that structure, its Hartree–Fock orbitals and its dipole in small fields, in PySCF, 3 runs (1 to 14 atoms): 18 to 789 s each on 4 vCPUs (AMD EPYC).", "CCSD(T) in a quadruple-zeta basis, in PySCF, 5 runs (13 to 14 atoms): 91 to 793 s each on 8 vCPUs (AMD EPYC, Intel Xeon).", "search over the ions' shapes, conformers and spins, with the learned potential OrbMol-v2, 2 runs (13 to 14 atoms): 37 to 41 s each on 4 vCPUs (AMD EPYC).", "ωB97X-D3(BJ) relaxations of a cation, with its vibrations, and its single points in four functionals and with spin–orbit coupling, in PySCF, 3 runs (1 to 14 atoms): 7 to 253 s each on 4 vCPUs (AMD EPYC).", "ωB97X-D3(BJ) relaxations of an anion, in PySCF, 2 runs (13 to 14 atoms): 129 to 507 s each on 4 vCPUs (AMD EPYC).", "CCSD(T) in a quadruple-zeta basis, in PySCF, 3 runs (1 atoms): 6 to 8 s each on 4 vCPUs (AMD EPYC).", "ωB97X-D3(BJ) relaxations of an anion, with its vibrations, and its single points in four functionals and with spin–orbit coupling, in PySCF (1 atoms): 12 s on 4 vCPUs (AMD EPYC)."]}